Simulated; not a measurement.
{"formula": "K2AgAs3Se6", "space_group": "P2_1/c", "property": "point defect", "of": {"defect": "Ho on Ag's site"}, "method": {"name": "r²SCAN+rVV10 supercell at one k-point, searched from several starting structures in PBEsol, corrected for its size, and set against HSE06's band edges, with the 4f electrons of Ho held in the core, as many as Ho³⁺ has", "program": "VASP 6.6.1, with our DFT code for the band edges and the permittivity, and pydefect 0.10.1 for the correction", "known_error": "This sort of defect wasn't checked systematically, but donors' levels deeper than 0.1 eV were 0.4 eV from measured ones on average, and anion vacancies' 0.6 eV; any level at which the 4f shell of Ho gains or loses an electron is missing, and so is any charge that needs one; formation energies were 0.5 eV off for Schottky and Frenkel pairs, nearly all in halides, and a like calculation of neutral oxygen vacancies was 0.8 eV off."}, "notes": ["Charges from +2 to 0 were calculated, in a supercell of 96 atoms whose images lie 14.7 Å apart. There, at one mean-value k-point, away from Γ, VASP relaxed eleven defect structures with PBEsol, and then, with r²SCAN+rVV10, the best at each charge that the defect held. A relaxation stops, often at its first step in the second functional, once it is predicted to gain under 4 meV more in the first or 8 meV in the second, and that gain is counted. One that runs out of steps may have up to 50 meV left. The size correction (after Kumagai and Oba) uses a static permittivity of 8.9 to 11.8 by axis.", "Only the nearest neighbours are listed, so longer bonds may be left out.", "The remaining notes are on the crystal's structure and ground state.", "r²SCAN+rVV10 puts Cu's and Ag's filled d levels too high, so such a compound's gap is typically 0.6 to 1.1 eV too narrow, and can close."], "caution": "Some of these results are doubtful; see the notes after them.", "structure": {"cell": {"a": 12.598, "b": 7.504, "c": 17.93, "beta": 127.96}, "sites": [["K", "4e", 0.0846, 0.1175, 0.2399], ["K", "4e", 0.2813, 0.6331, 0.6133], ["Ag", "4e", 0.0266, 0.0097, 0.4269], ["As", "4e", 0.2816, 0.0919, 0.6575], ["As", "4e", 0.3341, 0.558, 0.3699], ["As", "4e", 0.3863, 0.169, 0.5066], ["Se", "4e", 0.0889, 0.2234, 0.056], ["Se", "4e", 0.1527, 0.6924, 0.229], ["Se", "4e", 0.2158, 0.0943, 0.9196], ["Se", "4e", 0.2522, 0.5844, 0.959], ["Se", "4e", 0.3839, 0.2098, 0.8142], ["Se", "4e", 0.4582, 0.2426, 0.6644]], "relaxed_in": "r²SCAN+rVV10", "starting_structure": "a measured one from the Crystallography Open Database"}, "values": {"host_band_gap_eV": 2.14, "stable_charges": [2, 0], "further_charges_may_be_stable": true, "transition_levels": [{"charges": "+2/0", "above_valence_band_eV": 0.72, "below_conduction_band_eV": 1.41}], "formation_energy_with_fermi_level_at_valence_band_top_eV": {"+2": 0.43, "+1": 1.21, "0": 1.88}, "formation_energy_with_fermi_level_in_mid_gap_eV": 1.88, "growth_for_these_energies": {"favours_the_defect": "most", "chemical_potentials_from_elements_at_0_K_eV": {"Ho": -5.37, "Ag": -0.24}, "in_equilibrium_with": ["elemental As", "solid KAsSe₂ from the Materials Project", "solid As₂Se₃ from the Materials Project", "solid KHoSe₂ (structure by analogy)"]}, "capture_of_a_carrier": {"charge_before": 2, "captures": "electron", "zero_phonon_line_eV": 1.36, "relaxation_energy_eV": 0.56, "mean_phonon_energy_meV": 13, "huang_rhys_factor": 43.3, "classical_barrier_to_nonradiative_capture_eV": 0.28, "emission_peak_if_radiative_eV": 0.79, "emission_width_at_300_K_eV": 0.41}}, "ground_state": {"method": "r²SCAN+rVV10", "program": "our DFT code", "energy_above_hull_meV_per_atom": 0, "magnetic_order": "none"}, "notes_on_the_results": {"notes": ["Aligned by the mean electrostatic potential, HSE06's valence-band top lies 0.30 eV below r²SCAN+rVV10's, and its conduction-band bottom 0.27 eV above r²SCAN+rVV10's, whose gap is 1.57 eV with the supercell's settings. Unless it is said below, a deep level stays put while those edges move, so its depth changes by that edge's shift.", "The level (+2/0) takes more than one electron at once, but there the charge +1 lies 0.06 eV higher, so near that a negative U isn't shown.", "At a charge of +2, it has 5 Se at 2.70 to 3.08 Å, where Ag had 4 Se at 2.63 to 2.78 Å and 1 Ag at 3.08 Å (of which 1 Ag is now 3.36 Å away), and lies 0.6 Å off the site. At a charge of 0, it has 5 Se at 2.74 to 2.97 Å and 1 As at 3.01 Å, where Ag had 4 Se at 2.63 to 2.78 Å and 1 Ag at 3.08 Å (of which 1 Ag is now 3.38 Å away), and lies 0.5 Å off the site, and 2 Se atoms have moved 0.7 Å off their sites.", "At a charge of +2 the defect can capture an electron from the conduction-band bottom, which frees 1.36 eV. The atoms then move, by 7.9 amu^½ Å in mass-weighted distance, and give 0.56 eV to phonons, so the emission peaks at 0.79 eV. Of that relaxation, 0.08 eV is the correction for the cell's size, mostly for the ions' polarisation beyond it. The motion and its forces are only those within the cell. By the forces that set off that motion, the phonons' mean energy is 13 meV, and so the Huang–Rhys factor is 43. That makes the band 0.20 eV wide at half its height in the cold, and 0.41 eV at 300 K. The two states' parabolas cross 0.28 eV up, which is the classical barrier to capture without light. Any error in HSE06's gap passes into these energies. This capture is at the level (+2/+1), 0.78 eV above the valence-band top and 1.36 eV below the conduction-band bottom. That isn't among the levels above, since the state at a charge of +1 misses being stable by 0.06 eV where it comes nearest. In that state, with one unpaired electron and 59% of the atoms' spin on two As, it has 5 Se at 2.73 to 2.88 Å, where Ag had 4 Se at 2.63 to 2.78 Å and 1 Ag at 3.08 Å (of which 1 Ag is now 3.36 Å away), and lies 0.6 Å off the site. Stiff modes rule the phonons' mean energy, so the Huang–Rhys factor is a lower bound. This isn't the light of a transition within Ho's own d or f shells, which wasn't calculated. In our tests in GaN, this method's emission peaks were 0.15 to 0.9 eV too low.", "The 4f electrons of Ho are held in the core, so any band edge, level or trapping that they would bring is left out. No run was made at a negative charge, since the search stops where PBEsol shows no level of the defect's own for more electrons, so such a state isn't ruled out."]}, "run_times": {"this_property": ["Our DFT code, r²SCAN single point, 2 runs (48 atoms): 25 s (12 k-points) and 40 s (32 k-points) on 16 vCPUs (Intel Xeon).", "Our DFT code, r²SCAN single point with band energies, 4 runs (48 atoms): from 31 s (18 k-points, bands at 4 k-points) to 2.2 min (12 k-points, bands at 55 k-points) on 16 vCPUs, summing to 5.6 min.", "Our DFT code, HSE06 single point with band energies (48 atoms, 4 k-points, bands at 3 k-points): 1.8 h on 32 vCPUs (Intel Xeon).", "Our DFT code, r²SCAN DFPT Γ-point phonons, permittivity and Born charges with their ground state (48 atoms, 12 k-points, further k-points of its own for the field's response): 22 min on 16 vCPUs (Intel Xeon).", "pydefect, finite-size charge corrections, 10 runs: 2 to 3 s each on 4 vCPUs (AMD EPYC), summing to 26 s.", "Its runs, timed or not, include those on the perfect crystal, and any on an element, but not those behind its hull of competing phases."]}}